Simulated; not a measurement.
{"formula": "Ag2CoTi2S6", "space_group": "C2/m", "property": "band gap", "method": {"name": "HSE06, without phonons or spin–orbit coupling", "program": "dft", "known_error": "In our tests on 44 magnetic insulators of 3d metals, HSE06 missed the measured gap, mostly an edge of absorption, by 0.7 eV on average, and was usually too wide."}, "notes": ["Whether the gap is direct is judged in the zone of the magnetic cell, which is twice as large as the crystal's primitive cell and folds its bands.", "If this gap lies between the filled and the empty d levels of Co, HSE06 may overstate it, since in pyrite it sets such levels over 1 eV farther apart than GW does (Zhang and Jiang, 2021, Front. Chem. 9, 747972).", "HSE06 can hold up moments and open a false gap in a compound that is really a metal, as many with one d electron or a mixed valence are.", "The remaining notes are on the crystal's structure and ground state.", "r²SCAN can choose the wrong magnetic order, or give one to a crystal that really has none."], "values": {"band_gap_eV": 1.36, "gap_type": "indirect", "least_direct_gap_eV": 1.51, "sizes_of_the_largest_moments_within_atomic_spheres_μB": {"Ti": 0.41}}, "structure": {"cell": {"a": 5.884, "b": 10.367, "c": 7.259, "beta": 96.84}, "sites": [["Ag", "4g", 0, 0.1488, 0], ["Co", "2c", 0, 0, 0.5], ["Ti", "4h", 0, 0.3527, 0.5], ["S", "4i", 0.3417, 0, 0.7015], ["S", "8j", 0.1252, 0.1606, 0.322]], "relaxed_in": "r²SCAN", "starting_structure": "a calculated one from the Alexandria database"}, "ground_state": {"method": "r²SCAN", "program": "dft", "energy_above_hull_meV_per_atom": 70, "band_gap_eV": 0.47, "magnetic_order": "antiferromagnetic"}, "run_times": {"this_property": ["HSE06 single point with band energies (22 atoms, 18 k-points, bands at 9 k-points, spin-polarised): 87 s on 16 vCPUs (AMD EPYC)."]}}